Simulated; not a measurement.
{"material": "amorphous Sb₂₈Ge₂₁Si₆Te₄₅", "family": "selector and phase-change alloys", "design": {"base": "Te", "second": "Ge", "second_percent": 21, "third": "Sb", "third_percent": 28, "fourth": "Si", "fourth_percent": 6}, "nominal_atomic_percent": {"Ge": 21.0, "Sb": 28.0, "Si": 6.0, "Te": 45.0}, "method": "One cell of this glass, which learned potentials quenched from the melt and DFT then relaxed. One cell's values scatter about the glass's. The melts were cooled under a load, which was chosen to bring six trial glasses near their measured densities. So fast a quench leaves more disorder than a real glass has, and the composition may really crystallise or unmix. VASP then calculated the cells in r²SCAN+rVV10 at one k-point, without spin. A cell counts as relaxed if no force is over 0.15 eV/Å. A learned potential proposes how the ions follow a strain or a field, and directions in which it slides are pinned. That can leave one cell's modulus a fifth too high. The moduli are Voigt's averages, an upper bound. Neighbours are counted within 0.4 Å of the sum of their covalent radii but not across four-membered rings, and their means are over the atoms. The mean bond length averages each kind of bond's median. The formation energy is from the elements' crystals and molecules, whose runs had their own cutoff and k-meshes, with no correction. The electrons' responses are plain r²SCAN's. The spectrum is of independent electrons on a finer mesh, with the empty bands raised by HSE06's shift. Tauc's line is fitted where α is 100,000 to 400,000 per cm. The index is at 1550 nm, from that spectrum alone. The index leaves out the defects' absorption, below the Tauc gap or under 0.25 eV in r²SCAN. A nearly gapless cell's index can be a fifth from the others'.", "check_against_measurements": {"summary": "Against measurements on chalcogenide films and glasses, this method's mean error, and its root-mean-square error in a change, were: density 3% low and 4% (32 cases, and 1 with no value); Young's modulus 14% low and 20% (32 cases); index 7% high and 11% (18 cases); dielectric constant κ 4% high and 24% (8 cases, and 2 with no value); Tauc gap 22% low and 29% (27 cases). Over amorphous materials of all sorts, they were 1% high and 2% for 50 bond lengths, and 1% high and 13% for 53 coordination numbers. Between like materials the Tauc gap did no better than predicting no change. There were too few cases to judge dielectric constant κ. No formation energy or thermal conductivity was compared.", "properties": {"density": {"bar": "met", "least_change_taken_as_resolved": "10%"}, "Young's modulus": {"bar": "missed, with an error in a change of 20%, against a bar of 13% and 44% for predicting no change", "least_change_taken_as_resolved": "22%"}, "refractive index": {"bar": "missed, with an error in a change of 11%, against a bar of 3.5% and 22% for predicting no change", "least_change_taken_as_resolved": "13%"}, "mean bond length": {"bar": "missed, with an error in a change of 2.7% among films, against a bar of 2% and 22% for predicting no change", "least_change_taken_as_resolved": "4%"}, "mean coordination number": {"bar": "missed, with an error in a change of 13% (15% among films), against a bar of 10% and 69% for predicting no change", "least_change_taken_as_resolved": "17%"}}, "failed": {"Tauc gap, between like materials": "an error in a change of 29%, against a bar of 9% and 24% for predicting no change"}}, "atoms_in_the_cell": {"Ge": 21, "Sb": 28, "Si": 6, "Te": 45}, "density_g_per_cm3": 5.504, "youngs_modulus_gpa": 21.669, "mean_coordination": 2.98, "mean_bond_length_angstrom": 2.74, "formation_energy_ev_per_atom": 0.065, "bulk_modulus_gpa": 20.384, "shear_modulus_gpa": 8.19, "failures": [], "structure_from_the_learned_potential": {"cubic_cell_side_angstrom": 14.75, "positions_angstrom": {"Ge": [[7.416, 9.496, 7.426], [2.409, 12.545, 4.217], [14.37, 6.036, 7.548], [9.044, 13.803, 2.65], [0.864, 5.819, 13.38], [8.39, 6.842, 12.034], [1.095, 14.315, 5.432], [2.229, 3.958, 14.238], [10.415, 9.503, 10.732], [9.773, 9.41, 8.338], [13.85, 3.541, 1.714], [0.982, 4.006, 7.031], [9.201, 1.644, 7.477], [11.646, 2.288, 1.635], [6.209, 6.509, 13.235], [7.899, 8.35, 3.852], [2.743, 10.846, 11.213], [6.171, 3.479, 7.304], [9.797, 2.039, 9.831], [1.519, 3.358, 4.697], [5.961, 0.271, 10.091]], "Sb": [[8.453, 9.63, 12.437], [2.08, 8.247, 13.096], [3.173, 6.496, 5.156], [1.119, 0.135, 1.667], [12.697, 2.152, 12.163], [4.65, 13.168, 2.655], [6.315, 4.243, 14.662], [11.701, 14.549, 2.644], [8.881, 14.063, 12.659], [6.257, 10.507, 3.376], [3.619, 9.054, 3.914], [10.476, 11.827, 13.728], [6.2, 8.548, 0.249], [10.009, 5.707, 1.363], [0.95, 10.986, 7.625], [4.053, 3.474, 12.336], [12.268, 2.972, 5.632], [14.529, 1.466, 3.983], [10.574, 1.703, 14.045], [10.571, 8.594, 4.167], [3.496, 8.113, 1.105], [10.378, 11.459, 4.715], [1.035, 5.57, 3.338], [6.927, 0.109, 3.927], [6.495, 13.443, 14.444], [1.205, 10.455, 2.983], [0.268, 2.11, 14.487], [13.436, 8.009, 1.53]], "Si": [[13.463, 9.286, 11.963], [2.072, 3.354, 10.621], [6.677, 10.806, 11.019], [9.491, 5.537, 8.576], [2.551, 14.201, 11.427], [3.583, 2.204, 4.505]], "Te": [[11.463, 0.173, 10.524], [10.91, 7.294, 7.382], [9.84, 3.476, 3.063], [7.214, 11.613, 5.799], [11.715, 7.476, 11.806], [1.714, 7.669, 7.209], [6.835, 7.371, 6.041], [8.879, 4.094, 6.528], [0.892, 1.14, 10.55], [13.961, 2.234, 7.753], [14.373, 9.838, 14.303], [6.731, 0.739, 7.399], [9.256, 4.321, 13.723], [14.26, 9.686, 5.524], [12.453, 13.784, 0.005], [13.189, 11.877, 4.083], [3.198, 3.997, 8.47], [13.449, 5.869, 4.976], [3.722, 1.211, 2.115], [11.001, 11.498, 7.463], [3.366, 0.561, 6.367], [3.434, 11.292, 6.281], [5.692, 3.532, 4.616], [3.721, 4.927, 1.409], [10.891, 9.183, 1.36], [14.575, 13.532, 7.543], [7.816, 12.939, 10.165], [1.039, 12.524, 12.494], [3.64, 12.952, 9.576], [8.423, 11.678, 1.152], [7.62, 2.236, 11.194], [0.641, 8.746, 10.492], [4.161, 0.517, 13.066], [5.076, 11.032, 12.944], [3.086, 11.066, 0.844], [5.45, 9.635, 9.166], [7.206, 6.417, 2.096], [10.859, 0.363, 6.0], [12.298, 11.362, 11.027], [4.064, 6.513, 11.683], [7.371, 6.36, 9.598], [11.13, 4.267, 10.042], [0.136, 4.955, 11.025], [7.613, 0.983, 1.277], [13.163, 5.59, 14.655]]}}, "structure_relaxed_by_dft": {"cubic_cell_side_angstrom": 14.846, "positions_angstrom": {"Ge": [[7.398, 9.617, 7.505], [2.397, 12.566, 4.348], [14.701, 6.18, 7.641], [9.069, 14.046, 2.937], [1.024, 5.731, 13.548], [8.484, 6.861, 11.929], [1.017, 14.342, 5.531], [2.35, 3.789, 14.458], [10.456, 9.563, 10.802], [9.793, 9.446, 8.38], [14.097, 3.405, 1.574], [1.009, 4.032, 7.137], [9.269, 1.669, 7.474], [11.791, 2.322, 1.594], [6.307, 6.571, 13.226], [7.976, 8.47, 3.724], [2.831, 10.951, 11.266], [6.121, 3.362, 7.327], [9.811, 2.065, 9.863], [1.436, 3.383, 4.761], [5.908, 0.243, 10.21]], "Sb": [[8.505, 9.607, 12.551], [2.186, 8.177, 13.195], [3.261, 6.512, 5.045], [0.755, 0.046, 1.677], [12.695, 2.201, 12.322], [4.693, 13.296, 2.878], [6.492, 4.299, 14.704], [11.723, 14.663, 2.627], [8.823, 14.124, 12.768], [6.376, 10.703, 3.59], [3.721, 9.129, 3.855], [10.423, 11.886, 13.83], [6.24, 8.539, 0.215], [10.09, 5.795, 1.268], [0.659, 10.73, 7.513], [4.085, 3.513, 12.393], [12.334, 3.148, 5.757], [14.459, 1.502, 4.162], [10.562, 1.659, 14.169], [10.627, 8.798, 4.225], [3.6, 7.872, 1.135], [10.547, 11.652, 4.804], [1.036, 5.606, 3.39], [7.043, 0.646, 4.146], [6.592, 13.587, 14.747], [1.462, 10.58, 2.755], [0.239, 1.908, 14.344], [13.593, 8.08, 1.53]], "Si": [[13.578, 9.35, 12.054], [2.06, 3.336, 10.738], [6.695, 10.796, 11.171], [9.5, 5.532, 8.528], [2.561, 14.291, 11.431], [3.42, 2.085, 4.574]], "Te": [[11.538, 0.231, 10.641], [10.986, 7.297, 7.451], [10.126, 3.659, 3.106], [7.125, 11.838, 6.075], [11.762, 7.578, 11.942], [2.109, 7.619, 7.306], [6.888, 7.563, 5.977], [8.779, 4.099, 6.49], [0.897, 1.114, 10.542], [14.057, 2.259, 7.842], [14.539, 9.877, 14.394], [6.822, 0.68, 7.415], [9.344, 4.334, 13.76], [14.246, 9.685, 5.16], [12.353, 13.933, 14.746], [13.267, 12.059, 4.008], [3.207, 3.961, 8.592], [13.652, 6.072, 5.103], [3.435, 1.093, 2.162], [11.212, 11.462, 7.546], [3.304, 0.494, 6.498], [3.243, 11.1, 6.4], [5.627, 3.309, 4.572], [3.914, 5.038, 1.455], [11.013, 9.233, 1.415], [14.566, 13.372, 7.591], [7.779, 12.957, 10.294], [1.017, 12.607, 12.468], [3.632, 13.007, 9.576], [8.483, 11.855, 1.294], [7.577, 2.308, 11.163], [0.707, 8.794, 10.64], [4.316, 0.518, 12.934], [5.118, 11.055, 13.107], [3.088, 12.035, 0.847], [5.453, 9.644, 9.303], [7.291, 6.264, 1.974], [11.07, 0.494, 6.049], [12.392, 11.402, 11.114], [4.139, 6.547, 11.7], [7.403, 6.465, 9.531], [11.147, 4.3, 10.004], [0.183, 5.003, 11.166], [7.718, 1.095, 1.387], [13.392, 5.688, 14.708]]}}, "run_times": ["melt and quench on a learned NEP in LAMMPS, and an anneal on PET-MAD-S 1.6, 6 runs (100 atoms): 966 to 2,487 s each on 4 vCPUs (AMD EPYC).", "r²SCAN+rVV10 relaxation in VASP, 6 runs (100 atoms): 796 to 1,933 s each on 16 vCPUs (AMD EPYC, Intel Xeon).", "r²SCAN response to a field in VASP, 4 runs (100 atoms): 1,498 to 3,443 s each on 16 vCPUs (AMD EPYC, Intel Xeon).", "r²SCAN+rVV10 force constants in VASP, 4 runs (100 atoms): 756 to 1,443 s each on 16 vCPUs (AMD EPYC).", "r²SCAN+rVV10 elastic constants in VASP, 6 runs (100 atoms): 696 to 1,516 s each on 16 vCPUs (AMD EPYC, Intel Xeon).", "HSE06 levels in VASP, 4 runs (100 atoms): 198 to 275 s each on 16 vCPUs (AMD EPYC, Intel Xeon).", "r²SCAN optical spectrum in VASP, 4 runs (100 atoms): 653 to 797 s each on 16 vCPUs (AMD EPYC)."]}